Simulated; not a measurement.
{"step": "CH3CH2C* → CH3CHC* + H*", "face": "Pt(111)", "about": "Part of a network of reactions for the thermal atomic layer deposition of Pt on itself. The slab was cut from the crystal at rev-vdW-DF2's lattice (a = 3.954 Å), and is 6.8 Å thick, with its lowest 50% of atoms held. In rev-vdW-DF2's tests of this slab with Cl, CO and an adatom, a finer k-mesh than the energies' moved an energy of adsorption by up to 0.02 eV (1.5%), a wider cell (where the site was the same) by 0.03 eV (1.7%), and more held layers by 0.04 eV (2.7%), where the percentages are of those energies' mean size.", "method": "Plane-wave PAW DFT in our DFT code. rev-vdW-DF2 made the structures and vibrations, from starts that learned potentials proposed, and r²SCAN+rVV10, optB88-vdW and RPBE are single points on those structures. optB88-vdW is close kin to rev-vdW-DF2, so their agreement shows little, and RPBE has no dispersion, so it binds large fragments too weakly. A star marks what is adsorbed. Each fragment is alone in its cell on a clean face, where a film that grows is crowded and rough. Energies are electronic, with no zero-point energy unless they say so. The slab is Pt76, with its lowest 38 atoms held, in a cell of 1.29 nm² by 25 Å, with a dipole correction. Its k-mesh is 2×2 shifted for structures and 3×3 shifted for energies, which are extrapolated from a Gaussian smearing of 0.2 eV. Each energy had a search for lower electronic states. rev-vdW-DF2's also tested for a magnet, and the other methods have spin only where it found one. Wavenumbers are with the slab held still, so by the reduced mass the stretch of a bond to one of its atoms is too low, by up to about half where that atom is much the lighter. Reactants and products are each at their lowest found, and apart, from runs that aren't among those timed here. Atoms count as bonded within 1.22 times the sum of their covalent radii plus 0.1 Å, and hollows of different stacking aren't told apart.", "search": "The learned potential PET-MAD began 18 scans and 40 guesses with the bonds half made, and refined the lowest, which it also tried at 24 other places. Another learned potential climbed from 32 copies of the lowest tops. DFT tried 2 of the lowest paths, and a lower one may exist. Moves between sites and conformers are taken to be faster than the step. One calculator jumped between all these structures, which is the likely cause of any warning on its trajectory's energy.", "known_errors": ["Against 15 barriers of small molecules on Ru, Rh, Ir and NiAl, derived from measurements (three are those of functionals that match molecular beams, one of them RPBE), the mean absolute error was 0.41 eV (46% of the mean size) in rev-vdW-DF2, 0.50 (55%) in r²SCAN+rVV10, 0.35 (39%) in optB88-vdW and 0.16 (18%) in RPBE. On average rev-vdW-DF2 put the 7 from the gas 0.56 eV (77%) too low, the 5 splittings on the surface 0.29 eV (31%) too low and the 3 recombinations 0.28 eV (22%) too high. In rev-vdW-DF2, 29 differences between them of over 0.2 eV (0.87 on average) were 58% off, and 86% had the right sign. So rev-vdW-DF2 missed our pass mark (0.2 eV and 25%, with differences under 50% off and 85% right in sign). RPBE met it. Trends between faces are barely tested. No measured case had a halogen, a precursor or a large ligand, or was on Mo or a silicide.", "A random 162 steps were searched again on PET-MAD alone, about three times as hard and from another seed. In rev-vdW-DF2 its top was over 0.1 eV lower (about 14% of a typical barrier) in 24, and that much higher in 11. Only 10 of the lower ones were converged saddles that lead to the products, and those were at most 0.5 eV lower.", "As a test of the program alone, VASP made r²SCAN+rVV10 single points on the same structures for 1099 steps of smaller fragments without spin. Its barriers differed from our DFT code's by a mean 0.004 eV (0.6% of their mean size), and by at most 0.03."], "outcome": "The top is a saddle that was converged on DFT's forces, with a negative curvature along its mode. DFT relaxations from its two sides gave the structures before and after it. Those could stop at 0.05 eV/Å, so either may be a shelf and no true minimum.", "top_above_the_reactants_eV": {"rev-vdW-DF2": 0.97, "r²SCAN+rVV10": 0.87, "optB88-vdW": 1.08, "RPBE": 1.21, "range": "0.34 eV, 33% of their mean size (0.21 eV without RPBE)"}, "reaction_energy_eV": {"rev-vdW-DF2": 0.2, "r²SCAN+rVV10": 0.04, "optB88-vdW": 0.32, "RPBE": 0.46, "range": "0.42 eV, 165% of their mean size (0.28 eV without RPBE)", "signs": "agree"}, "rates": {"about": "By transition-state theory, at kT/h over the highest in free energy of the top and the two sides, with no tunnelling, diffusion or count of equivalent paths. Where two fragments meet, a constant is per site, and is to be multiplied by both coverages. The adsorbate's atoms vibrate harmonically on a rigid slab, with imaginary modes and those under 50 cm⁻¹ raised to that, which understates the entropy of what is loosely bound.", "°C": [200, 300, 400], "forward": {"rev-vdW-DF2_zero_point_change_to_the_top_eV": -0.15, "rev-vdW-DF2_prefactor_over_the_top_at_300_°C_per_s": "4.0e+12", "log10_rate_constant_per_s": {"rev-vdW-DF2": [3.8, 5.4, 6.5], "r²SCAN+rVV10": [4.8, 6.2, 7.2], "optB88-vdW": [2.6, 4.4, 5.7], "RPBE": [1.2, 3.3, 4.7], "range": [3.6, 2.9, 2.5], "range_without_RPBE": [2.2, 1.8, 1.5]}}, "backward": {"rev-vdW-DF2_zero_point_change_to_the_top_eV": 0.02, "rev-vdW-DF2_prefactor_over_the_top_at_300_°C_per_s": "1.2e+13", "log10_rate_constant_per_s": {"rev-vdW-DF2": [4.6, 6.2, 7.2], "r²SCAN+rVV10": [3.9, 5.6, 6.7], "optB88-vdW": [4.8, 6.3, 7.3], "RPBE": [4.9, 6.3, 7.4], "range": [1.0, 0.7, 0.7], "range_without_RPBE": [0.9, 0.7, 0.6]}}}, "in_rev-vdW-DF2": {"apart": {"CH3CH2C*": "C to 3 Pt", "CH3CHC*": "C to 3 Pt; C to 1 Pt", "H*": "H to 3 Pt"}, "along_the_path": {"before": {"eV_against_the_top_on_the_structures_mesh": -0.96, "parting_C2–H3_Å": 1.1, "bonded": "C to 3 Pt"}, "top": {"eV_against_the_top_on_the_structures_mesh": 0.0, "parting_C2–H3_Å": 1.64, "bonded": "C to 3 Pt; C to 1 Pt; H to 1 Pt"}, "after": {"eV_against_the_top_on_the_structures_mesh": -0.54, "parting_C2–H3_Å": 2.64, "bonded": "C to 3 Pt; C to 1 Pt; H to 2 Pt"}}, "at_the_top": {"bonds_to_the_slab_Å": {"C1–Pt(s)": [1.97, 1.97, 2.14], "C2–Pt(s)": [2.39], "H3–Pt(s)": [1.62]}, "own_bonds_Å": {"C1–C2": 1.43, "C2–H4": 1.1, "C2–C5": 1.51, "C5–H6": 1.1, "C5–H7": 1.1, "C5–H8": 1.1}, "bader_charge_e": 0.03, "bader_charges_e": {"C1": -0.23, "C2": -0.01, "H3": 0.05, "H4": 0.08, "C5": 0.04, "H6": 0.04, "H7": 0.03, "H8": 0.04}, "work_function_eV": {"clean": 5.95, "with_it": 5.17}, "d_band_centre_of_the_bonded_atoms_when_clean_eV": -2.18, "largest_move_of_a_slab_atom_Å": 0.3, "wavenumbers_cm-1": "702i 111 118 183 259 284 412 433 476 638 905 954 1028 1064 1194 1327 1351 1418 1424 1947 2932 2994 3012 3029", "structure_Å": "C1 0.00 0.00 1.14; C2 -0.50 0.66 2.31; H3 -1.51 1.82 1.73; H4 -1.35 0.15 2.79; C5 0.39 1.48 3.21; H6 1.14 2.03 2.63; H7 -0.20 2.18 3.82; H8 0.92 0.78 3.88; Pt(s) -0.72 -1.51 0.10; Pt(s) -1.15 1.53 0.18; Pt(s) 1.65 0.25 0.09"}}, "run_times": ["a search for a fragment's poses with the learned potential PET-MAD (84 atoms): 397 s on 16 vCPUs (AMD EPYC).", "a search for a step's saddles with the learned potential PET-MAD (84 atoms): 828 s on 16 vCPUs (AMD EPYC).", "rev-vdW-DF2 search for a saddle and its ends in our DFT code, with the learned potential PET-MAD choosing the steps (84 atoms): 668 s on 16 vCPUs (AMD EPYC).", "rev-vdW-DF2 relaxation of a slab in our DFT code (76 atoms): 85 s on 16 vCPUs (Intel Xeon).", "rev-vdW-DF2 single point on a slab in our DFT code, with a search for lower electronic states, 3 runs (76 to 84 atoms): 26 to 482 s each on 16 vCPUs (AMD EPYC).", "r²SCAN+rVV10 single point on a slab in our DFT code, with a search for lower electronic states, 2 runs (76 to 84 atoms): 201 to 1,060 s each on 16 vCPUs (AMD EPYC, Intel Xeon).", "optB88-vdW single point on a slab in our DFT code, with a search for lower electronic states, 2 runs (76 to 84 atoms): 106 to 187 s each on 16 vCPUs (AMD EPYC, Intel Xeon).", "RPBE single point on a slab in our DFT code, with a search for lower electronic states, 2 runs (76 to 84 atoms): 88 to 101 s each on 16 vCPUs (AMD EPYC, Intel Xeon).", "searches for saddles and their ends with a learned potential, and not DFT (84 atoms): 20 s on one shared H100.", "rev-vdW-DF2 force constants of an adsorbate by finite differences in our DFT code, 2 runs (84 atoms): 948 to 1,279 s each on 16 vCPUs (AMD EPYC, Intel Xeon)."]}